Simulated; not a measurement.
{"reaction": "P(NHMe)3 → P(NHMe)2 + NHMe", "what": "Loss of NHMe from tris(methylamino)phosphine as a radical, in the gas", "ligands": {"NHMe": "methylamido"}, "about": "Each species is calculated as one uncharged molecule in vacuum, in its lowest form found, whatever its form in a real solid, liquid or vapour. Molecules are chosen to fill series, and some have never been made.", "series": ["Loss of NHMe from M(NHMe)3 as a radical, in the gas", "Loss of X from PX3 as a radical, in the gas", "Loss of NHMe from P(NHMe)Z2 as a radical, in the gas"], "method": {"program": "The DFT code, in Gaussian basis sets, with all electrons and scalar relativity (X2C).", "structures": "Shapes, conformers and spins were searched with the learned potential OrbMol-v2. The lowest few of each spin were then relaxed in PBE0-D3(BJ), which also gave the harmonic vibrations. That used x2c-TZVPPall on C and H, and the energies' basis on other atoms.", "energies": "Single points on those structures, each with a search for lower electronic states, in x2c-TZVPPall (quadruple zeta from K on) with added diffuse functions, and with no counterpoise correction. Open shells are unrestricted, and so is a singlet where that lowers it. Each species has the spin that is lowest in ωB97M-V, which is the main method. ωB97M(2) is a double hybrid.", "CCSD(T)": "On restricted Hartree–Fock orbitals, in x2c-TZVPPall, plus MP2's change on going to x2c-QZVPPall with added diffuse functions. Hf to Hg instead have cc-pwCVTZ-PP and cc-pwCVQZ-PP, with core potentials. The valence is correlated, with any shells just under it, and the rest is frozen. It isn't extrapolated to a complete basis.", "thermal_terms": "An ideal gas at 1 bar, of rigid rotors with PBE0-D3(BJ)'s unscaled harmonic vibrations. The entropy of modes under about 100 cm⁻¹ is damped by Grimme's formula. Only one conformer counts, so entropies and free energies of floppy molecules are rough. All the methods share these terms, and the spin–orbit shift.", "charges_and_bond_orders": "Intrinsic charges and spin populations come from the DFT code's own form of intrinsic atomic orbitals, and bond orders are Wiberg–Mayer indices in similar orbitals.", "spin_orbit_coupling": "Only degenerate radicals' first-order lowering is counted, from their PBE0 orbitals, or for a free atom from the DFT code's built-in PBE atom."}, "check_against_measurements": "This reaction counts as unchecked, as the check had too few cases like it. On 36 measured main-group bond enthalpies (nearly all to H, halogens or alkyls, and none of them to Ga or In), ωB97M-V is off by a mean of 10 kJ/mol (3.1%), and passes the marks that were set beforehand.", "check_of_the_search": "Of 139 random reactions that were searched again, with 2.5 times the effort and other random starts, 0 of 263 species and 2 of 32 saddles came out over 4 kJ/mol lower. The largest fall in a barrier was 41 kJ/mol (13%). The reaction enthalpies moved by a mean of 0.1 kJ/mol (0.04%). That leaves out 1 whose repeat hadn't ended.", "products_less_reactants": {"enthalpy_at_298_K_kJ_per_mol": {"ωB97M-V": 323.6, "PBE0-D3(BJ)": 307.0, "r²SCAN-D4": 291.8, "ωB97M(2)": 328.0, "CCSD(T)": 322.1}, "agreement": "The 5 values agree on its sign. They span 36 kJ/mol, or 11% of ωB97M-V's.", "its_parts_kJ_per_mol": {"ωB97M-V electronic energy": 339.0, "spin–orbit shift": 0.0, "PBE0-D3(BJ) zero-point energy": -19.4, "heating to 298 K": 4.0}, "PBE0-D3(BJ)_entropy_at_298_K_J_per_mol_K": 189, "ωB97M-V_Gibbs_energy_at_1_bar_kJ_per_mol": {"298 K": 267, "500 K": 228, "700 K": 190}, "D3(BJ)_dispersion's_part_of_PBE0's_value_kJ_per_mol": 11.3}, "the_broken_bond_in_PBE0-D3(BJ)": {"ligand": "NHMe", "distances_Å": {"P–N": 1.725}, "bond_order": 0.86, "relaxed_force_constant_N_per_m": 348, "ligand's_intrinsic_charge_e": -0.31, "ligand's_Bader_charge_e": -0.68, "electronic_energy_to_part_the_unrelaxed_fragments_kJ_per_mol": 351, "their_relaxation_afterwards_kJ_per_mol": {"the rest": -25, "the ligand": -4}}, "ceilings_on_the_rate": {"method": "A rough ceiling, as no path was searched: the equilibrium constant, times the rate at which the two products would rejoin if every collision of hard spheres 5 Å across did so, and at most kT/h. A barrier to rejoining, a change of spin or the need to line up makes the real rate lower, perhaps by powers of ten. It's the forward rate alone, in the high-pressure limit, so a small molecule at a reactor's pressure can be far slower, and a surface far faster. The rates aren't checked against measurements, and an error of 10 kJ/mol changes one 8-fold at 300 °C. The methods share their entropies, whose error can be tenfold too, and isn't in the spread.", "200 °C": {"log10_of_the_rate_per_s": {"ωB97M-V": -15.9, "PBE0-D3(BJ)": -14.0, "r²SCAN-D4": -12.4, "ωB97M(2)": -16.4, "CCSD(T)": -15.7}, "spread_across_methods_in_powers_of_ten": 4.0, "in_ωB97M-V": {"set_by": "the products' parting", "ΔH_kJ_per_mol": 323, "log10_of_the_prefactor_of_exp(−ΔH/RT)_per_s": 19.8}}, "300 °C": {"log10_of_the_rate_per_s": {"ωB97M-V": -9.7, "PBE0-D3(BJ)": -8.2, "r²SCAN-D4": -6.8, "ωB97M(2)": -10.1, "CCSD(T)": -9.5}, "spread_across_methods_in_powers_of_ten": 3.3, "in_ωB97M-V": {"set_by": "the products' parting", "ΔH_kJ_per_mol": 322, "log10_of_the_prefactor_of_exp(−ΔH/RT)_per_s": 19.7}}, "400 °C": {"log10_of_the_rate_per_s": {"ωB97M-V": -5.3, "PBE0-D3(BJ)": -4.0, "r²SCAN-D4": -2.9, "ωB97M(2)": -5.7, "CCSD(T)": -5.2}, "spread_across_methods_in_powers_of_ten": 2.8, "in_ωB97M-V": {"set_by": "the products' parting", "ΔH_kJ_per_mol": 321, "log10_of_the_prefactor_of_exp(−ΔH/RT)_per_s": 19.6}}}, "species": [{"species": "P(NHMe)3", "name": "tris(methylamino)phosphine", "formula": "C3H12N3P", "spin": "singlet", "starts_relaxed": {"by the learned potential": 32, "by DFT, until clearly higher": 3}, "in_PBE0-D3(BJ)": {"bonds_to_the_centre": [{"ligand": "NHMe", "count": 1, "distances_Å": {"P–N": 1.725}, "bond_order": 0.86, "relaxed_force_constant_N_per_m": 348, "ligand's_intrinsic_charge_e": -0.31}, {"ligand": "NHMe", "count": 2, "distances_Å": {"P–N": 1.691}, "bond_order": 0.93, "relaxed_force_constant_N_per_m": 361, "ligand's_intrinsic_charge_e": -0.3}], "angles_degrees": {"N–P–N": [93, 97, 110]}, "centre's_charge_e": {"intrinsic": 0.94, "Bader": 2.1}, "dipole_moment_D": 1.41, "highest_filled_level_eV": -5.85, "orbital_gap_eV": 5.63, "zero_point_energy_kJ_per_mol": 435.5, "entropy_at_298_K_J_per_mol_K": 416, "strongest_harmonic_infrared_bands_[cm⁻¹,km/mol]": [[590, 116], [650, 106], [1127, 214], [2998, 175], [3008, 85]], "atoms_Å": "P 0.000 0.000 0.000; C -2.427 0.018 1.203; N -1.217 -0.749 0.966; H -2.986 0.264 0.291; H -2.166 0.955 1.696; H -3.087 -0.538 1.872; H -1.419 -1.665 0.592; C 0.893 0.927 2.471; N 0.462 1.185 1.115; H 0.724 1.802 3.102; H 1.952 0.652 2.544; H 0.300 0.107 2.876; H 0.847 2.011 0.689; C 2.247 -1.358 -0.693; N 1.037 -1.339 0.099; H 2.035 -0.927 -1.674; H 2.585 -2.385 -0.849; H 3.075 -0.789 -0.253; H 1.137 -1.749 1.018"}}, {"species": "P(NHMe)2", "name": "bis(methylamido)phosphorus", "formula": "C2H8N2P", "spin": "doublet", "⟨S²⟩_in_ωB97M-V": 0.753, "starts_relaxed": {"by the learned potential": 32, "by DFT, until clearly higher": 3}, "in_PBE0-D3(BJ)": {"bonds_to_the_centre": [{"ligand": "NHMe", "count": 2, "distances_Å": {"P–N": 1.697}, "bond_order": 1.03, "relaxed_force_constant_N_per_m": 374, "ligand's_intrinsic_charge_e": -0.26}], "angles_degrees": {"N–P–N": [98]}, "centre's_charge_e": {"intrinsic": 0.51, "Bader": 1.34}, "centre's_intrinsic_spin_population": 0.79, "dipole_moment_D": 1.51, "highest_filled_level_eV": -4.51, "orbital_gap_eV": 3.18, "zero_point_energy_kJ_per_mol": 287.5, "entropy_at_298_K_J_per_mol_K": 360, "strongest_harmonic_infrared_bands_[cm⁻¹,km/mol]": [[496, 110], [773, 79], [1111, 104], [1133, 84], [3012, 175]], "atoms_Å": "P 0.000 0.000 0.000; C -1.398 0.925 2.221; N -0.966 -0.178 1.383; H -0.586 1.645 2.303; H -1.638 0.570 3.226; H -2.273 1.448 1.818; H -1.645 -0.918 1.292; C 2.051 0.328 1.851; N 1.301 0.824 0.713; H 2.540 1.153 2.375; H 1.362 -0.150 2.546; H 2.813 -0.408 1.571; H 1.857 1.328 0.040"}}, {"species": "NHMe", "name": "methylaminyl radical", "formula": "CH4N", "smiles": "C[NH]", "spin": "doublet", "⟨S²⟩_in_ωB97M-V": 0.754}], "run_times": ["search over shapes, conformers and spins, with the learned potential OrbMol-v2, 3 runs (6 to 19 atoms): 15 to 88 s each on 4 vCPUs (AMD EPYC).", "PBE0-D3(BJ) relaxations and vibrations, in the DFT code (19 atoms): 122 s on 8 vCPUs (AMD EPYC).", "single points in four functionals, with PBE0's charges and bond orders, in the DFT code (19 atoms): 84 s on 8 vCPUs (AMD EPYC).", "PBE0-D3(BJ) relaxations and vibrations, in the DFT code, 2 runs (6 to 13 atoms): 23 to 120 s each on 4 vCPUs (AMD EPYC).", "single points in four functionals, with PBE0's charges and bond orders, in the DFT code, 2 runs (6 to 13 atoms): 20 to 61 s each on 4 vCPUs (AMD EPYC).", "CCSD(T) in a triple-zeta basis, and MP2 in a quadruple-zeta one, in the DFT code, 2 runs (13 to 19 atoms): 143 to 237 s each on 16 vCPUs (AMD EPYC).", "CCSD(T) in a triple-zeta basis, and MP2 in a quadruple-zeta one, in the DFT code (6 atoms): 11 s on 4 vCPUs (AMD EPYC).", "PBE0-D3(BJ) single points of the two unrelaxed fragments, in the DFT code (13 atoms): 8 s on 4 vCPUs (AMD EPYC)."]}